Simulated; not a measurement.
{"material": "amorphous SiO₂/largely crystalline HfO₂ with an oxide layer of 75% Sc and 25% La", "family": "dipole layers between amorphous silica and largely crystalline hafnia", "design": {"dopant": "La", "codopant": "Sc", "share": 75}, "added_cations_1e14_per_cm2": {"La": 1.81, "Sc": 5.44}, "method": "Learned potentials made this structure. NEP89 quenched the two films, and PET-MAD relaxed them, and then, with every mass set to 25 u, melted the middle of the stack at 5000 K, held it at 3200 K for 4.5 ps, cooled it to 1400 K in 9 ps and then to 100 K, and relaxed it. r²SCAN at 500 eV (PAW, Γ point, dipole correction) then relaxed it for up to 12 steps, towards 0.12 eV/Å. Atoms tagged 0 stayed where the potentials put them, and those tagged 2 moved as one body. The undoped stacks' and crystalline oxides' values were calculated beforehand in the DFT code, with the same PAW files. A threshold shift is the vacuum step of a blank, which is the same stack with a layer of HfO₂, less this stack's.", "check_against_measurements": "This method missed its check: for six elements, differences between mean shifts were 0.32 V off, where 0.25 was allowed and predicting no change gives 0.44. That supports a large change's direction, and not its size. The other quantities are unchecked. Measured with Sc alone, in other stacks: −0.05 V for a whole film of its oxide, with fixed charge taken out (Adachi et al., ECS Transactions 11(4), 157, 2007).", "limits": "There is no silicon channel, gate metal or fixed charge, and the layer was put at the interface by hand. The potentials have no explicit long-range electrostatics. PET-MAD's energies favour large dipoles more than r²SCAN's do, so it probably exaggerates differences between layers. The slab's free faces can set its gap. The melt's height is fixed by an assumed volume for each oxide, which the added thickness mostly repeats.", "note": "This is one small glass. Its step scatters from glass to glass by 0.6 to 1.2 V, depending on the layer, so only the mean of many is a prediction. A state's shares are as the DFT code divides it among the atoms, and another division would give other shares.", "zero_of_the_shifts": "The blank only adds HfO₂ to HfO₂, which should shift nothing, yet its vacuum step lies 0.26 ± 0.05 V from that of the stack with no layer, for an unknown cause. So the zero of these shifts is unsure by about that much, and those from the blank were mostly more negative than the measured ones.", "threshold_shift_of_all_cells_V": {"mean": -0.344, "standard_error": 0.061, "cells": 128, "mean_from_the_stack_with_no_layer": -0.079}, "r2SCAN": {"vacuum_step_hafnia_less_silica_eV": -0.116, "slab_gap_eV": 3.227, "highest_filled_state_shares": {"O": 0.96, "Si": 0.0, "Hf": 0.04, "La": 0.0, "Sc": 0.0}, "lowest_empty_state_shares": {"O": 0.54, "Si": 0.46, "Hf": 0.0, "La": 0.0, "Sc": 0.0}, "threshold_shift_V": -1.883, "largest_force_left_eV_per_angstrom": 0.391, "dopants": {"La": {"effective_coordination_number": 4.92, "oxygen_bond_angstrom": 2.416, "share_of_its_oxygens_on_Si": 0.45, "share_of_its_oxygens_on_Hf": 0.45}, "Sc": {"effective_coordination_number": 4.82, "oxygen_bond_angstrom": 2.054, "share_of_its_oxygens_on_Si": 0.27, "share_of_its_oxygens_on_Hf": 0.64}}, "Si_O_Si_bridges": 43, "oxygens_on_one_Si": 10, "O_O_bonds": 0}, "HSE06_on_that_structure": {"vacuum_step_hafnia_less_silica_eV": -0.188, "slab_gap_eV": 4.264}, "structure_from_the_learned_potentials": {"cell_angstrom": [10.5, 10.5, 29.0], "elements": "O O O O Si O O Si O O O Si O O Si O O Si O O O O O O O O O O Si O Si O Si O O Si O Si O O O O Si O Si O O Si O O Si Si Si O O Si O O O O O Si Si O Si Si O Si Si Si O O O O O O O O O O O Hf Hf O Hf Hf O O O O O O O O O O O O O Hf O Hf O Hf O O O Hf O O O O Hf O O O O O Hf O Hf O Hf Hf Hf Hf Hf Hf Hf Hf O O O Hf Hf O O Hf O O O Hf O Hf La Sc Sc O O O O La Sc Sc Sc O O O O Sc O O O O", "tags": "10111101010011110011001101001001100010001001010101010111000000010100100111211111222121211122212122222212121112221111221211211111212212222222111211111111111111111111", "positions_angstrom": [[1.224, 2.143, 9.711], [8.316, 8.392, 5.481], [5.586, 5.229, 11.617], [9.888, 0.832, 10.837], [10.376, 2.433, 10.632], [1.725, 5.345, 17.52], [6.318, 6.711, 5.302], [6.125, 4.322, 12.849], [1.421, 1.264, 5.556], [5.047, 3.149, 13.238], [6.534, 1.057, 5.981], [5.37, 5.598, 5.994], [4.152, 9.949, 10.385], [3.76, 5.574, 9.913], [2.396, 0.025, 13.605], [10.028, 5.881, 12.646], [9.181, 1.003, 5.622], [1.27, 0.757, 8.853], [0.522, 3.846, 15.02], [7.992, 7.423, 11.923], [0.269, 9.429, 5.757], [5.67, 9.144, 5.789], [1.16, 10.33, 12.535], [3.733, 8.007, 8.543], [2.613, 5.385, 7.597], [4.277, 7.574, 11.407], [7.86, 4.992, 8.158], [8.038, 2.604, 7.339], [4.169, 5.972, 11.482], [3.978, 0.631, 5.757], [2.709, 4.539, 6.213], [9.363, 6.189, 10.065], [4.521, 9.1, 11.789], [3.137, 3.019, 6.51], [5.168, 0.045, 8.054], [8.206, 8.943, 8.381], [1.277, 9.968, 9.827], [0.126, 0.5, 6.14], [1.202, 4.577, 5.62], [2.591, 0.856, 7.926], [6.28, 0.576, 14.967], [9.595, 8.329, 7.802], [6.825, 8.054, 6.063], [3.137, 5.532, 12.593], [2.78, 1.459, 6.425], [7.592, 3.796, 12.558], [8.992, 4.563, 5.819], [6.994, 4.847, 15.497], [10.44, 6.802, 5.828], [8.47, 9.917, 12.604], [10.389, 5.257, 6.301], [0.298, 9.961, 11.207], [3.793, 6.082, 8.438], [7.916, 9.094, 9.964], [9.439, 3.502, 9.795], [7.639, 8.971, 11.609], [3.939, 5.173, 5.325], [8.042, 10.459, 7.815], [7.034, 8.044, 7.692], [0.086, 0.824, 7.752], [4.993, 6.322, 7.394], [9.786, 8.22, 6.187], [7.77, 4.099, 6.809], [6.091, 9.34, 11.951], [9.235, 4.966, 9.028], [4.261, 9.453, 8.897], [6.305, 4.276, 6.15], [5.329, 0.082, 6.431], [9.507, 6.912, 11.546], [7.97, 1.132, 6.704], [10.423, 5.112, 7.936], [3.605, 9.587, 12.997], [8.601, 4.657, 15.306], [4.505, 10.451, 20.126], [5.734, 7.053, 23.644], [1.661, 3.65, 19.487], [1.88, 10.434, 19.471], [6.631, 3.341, 19.271], [9.751, 0.346, 19.716], [3.861, 9.186, 17.698], [8.496, 1.801, 21.881], [1.776, 8.798, 23.27], [4.363, 0.05, 22.171], [3.607, 1.775, 18.283], [9.61, 3.552, 22.171], [5.516, 5.218, 19.529], [5.775, 5.296, 21.688], [9.214, 0.091, 16.03], [6.734, 6.079, 16.505], [6.319, 3.418, 15.925], [8.176, 7.048, 23.696], [2.924, 0.049, 23.695], [3.247, 5.3, 21.882], [0.965, 9.213, 17.474], [0.483, 7.051, 23.642], [9.707, 3.391, 20.036], [5.734, 3.549, 23.646], [0.526, 8.798, 21.685], [2.924, 3.549, 23.698], [1.776, 5.299, 23.27], [8.175, 0.049, 23.694], [7.028, 8.798, 23.271], [2.992, 1.513, 13.687], [1.776, 1.797, 23.27], [9.732, 5.351, 17.983], [0.524, 5.3, 21.684], [9.146, 2.075, 14.22], [0.282, 8.872, 19.445], [1.892, 7.486, 19.444], [3.247, 1.8, 21.882], [8.498, 8.798, 21.881], [8.496, 5.3, 21.88], [4.873, 2.29, 15.067], [4.352, 3.579, 20.081], [1.527, 6.97, 15.369], [1.783, 10.107, 15.076], [8.175, 3.551, 23.698], [5.774, 1.791, 21.688], [0.832, 5.588, 19.38], [0.524, 1.79, 21.686], [5.404, 9.685, 16.253], [8.96, 8.785, 18.573], [7.027, 1.797, 23.272], [8.084, 7.18, 17.567], [2.434, 0.242, 17.243], [8.411, 3.908, 18.679], [0.794, 1.814, 19.562], [5.25, 1.736, 19.462], [4.361, 3.55, 22.174], [8.324, 0.098, 17.877], [2.924, 7.049, 23.696], [5.775, 8.797, 21.688], [9.487, 7.298, 16.17], [9.613, 0.05, 22.169], [7.027, 5.299, 23.272], [3.247, 8.799, 21.881], [0.484, 3.551, 23.64], [4.362, 7.051, 22.171], [5.734, 0.05, 23.644], [0.483, 0.05, 23.642], [8.824, 2.265, 17.596], [3.541, 8.719, 19.585], [4.578, 7.068, 20.022], [9.613, 7.05, 22.169], [3.804, 6.314, 15.834], [0.459, 8.598, 15.689], [8.148, 0.441, 14.26], [1.031, 1.722, 17.457], [9.993, 7.018, 20.066], [0.248, 3.095, 12.05], [10.339, 8.381, 11.315], [2.196, 3.634, 13.375], [3.023, 3.737, 17.861], [0.194, 5.582, 16.089], [9.338, 4.028, 13.393], [4.403, 5.196, 17.897], [7.383, 5.82, 19.017], [3.471, 3.62, 15.719], [4.814, 8.183, 15.266], [10.024, 2.222, 15.967], [6.138, 5.324, 14.168], [6.462, 0.715, 18.192], [3.992, 0.685, 16.027], [7.086, 8.919, 17.057]]}, "structure_after_r2SCAN": {"cell_angstrom": [10.5, 10.5, 29.0], "elements": "O O O O Si O O Si O O O Si O O Si O O Si O O O O O O O O O O Si O Si O Si O O Si O Si O O O O Si O Si O O Si O O Si Si Si O O Si O O O O O Si Si O Si Si O Si Si Si O O O O O O O O O O O Hf Hf O Hf Hf O O O O O O O O O O O O O Hf O Hf O Hf O O O Hf O O O O Hf O O O O O Hf O Hf O Hf Hf Hf Hf Hf Hf Hf Hf O O O Hf Hf O O Hf O O O Hf O Hf La Sc Sc O O O O La Sc Sc Sc O O O O Sc O O O O", "tags": "10111101010011110011001101001001100010001001010101010111000000010100100111211111222121211122212122222212121112221111221211211111212212222222111211111111111111111111", "positions_angstrom": [[1.304, 2.221, 9.567], [8.316, 8.392, 5.481], [5.866, 5.074, 11.251], [9.95, 0.996, 10.77], [10.506, 2.524, 10.52], [2.137, 5.459, 17.07], [6.318, 6.711, 5.302], [6.509, 4.254, 12.502], [1.421, 1.264, 5.556], [5.504, 3.041, 12.956], [6.534, 1.057, 5.981], [5.37, 5.598, 5.994], [4.46, 9.902, 10.384], [3.801, 5.659, 9.949], [2.523, 0.075, 13.271], [10.316, 5.969, 12.543], [9.181, 1.003, 5.622], [1.27, 0.757, 8.853], [0.872, 3.912, 14.687], [8.148, 7.44, 11.987], [0.269, 9.429, 5.757], [5.67, 9.144, 5.789], [1.095, 10.203, 12.542], [3.726, 7.996, 8.558], [2.613, 5.385, 7.597], [4.915, 7.579, 11.32], [7.86, 4.992, 8.158], [8.038, 2.604, 7.339], [4.572, 6.014, 11.389], [3.978, 0.631, 5.757], [2.709, 4.539, 6.213], [9.309, 6.185, 10.049], [4.837, 9.107, 11.795], [3.137, 3.019, 6.51], [5.168, 0.045, 8.054], [8.206, 8.943, 8.381], [1.24, 10.029, 9.87], [0.126, 0.5, 6.14], [1.202, 4.577, 5.62], [2.591, 0.856, 7.926], [6.799, 0.757, 14.726], [9.595, 8.329, 7.802], [6.825, 8.054, 6.063], [3.725, 5.688, 12.694], [2.78, 1.459, 6.425], [7.991, 3.807, 12.204], [8.992, 4.563, 5.819], [7.335, 5.048, 15.152], [10.44, 6.802, 5.828], [8.954, 9.9, 12.251], [10.389, 5.257, 6.301], [0.129, 9.981, 11.23], [3.793, 6.082, 8.438], [7.902, 9.054, 9.942], [9.471, 3.514, 9.731], [7.815, 8.951, 11.57], [3.939, 5.173, 5.325], [8.042, 10.459, 7.815], [7.034, 8.044, 7.692], [0.086, 0.824, 7.752], [4.993, 6.322, 7.394], [9.786, 8.22, 6.187], [7.77, 4.099, 6.809], [6.384, 9.518, 12.102], [9.235, 4.966, 9.028], [4.352, 9.403, 8.904], [6.305, 4.276, 6.15], [5.329, 0.082, 6.431], [9.649, 6.931, 11.472], [7.97, 1.132, 6.704], [10.423, 5.112, 7.936], [3.661, 9.481, 12.797], [8.932, 4.836, 15.019], [4.895, 10.57, 19.631], [6.129, 7.163, 23.148], [2.062, 3.742, 19.034], [2.296, 10.571, 19.016], [7.074, 3.446, 18.852], [10.142, 0.438, 19.253], [4.297, 9.257, 17.218], [8.892, 1.912, 21.386], [2.172, 8.908, 22.775], [4.758, 0.16, 21.675], [4.133, 1.908, 17.714], [10.006, 3.662, 21.675], [5.922, 5.324, 19.026], [6.17, 5.406, 21.192], [9.714, 0.098, 15.609], [7.028, 6.38, 15.996], [6.722, 3.634, 15.736], [8.571, 7.158, 23.201], [3.32, 0.159, 23.199], [3.643, 5.41, 21.387], [1.388, 9.303, 17.071], [0.879, 7.161, 23.147], [10.083, 3.513, 19.524], [6.129, 3.659, 23.15], [0.922, 8.908, 21.19], [3.32, 3.659, 23.203], [2.171, 5.409, 22.775], [8.571, 0.159, 23.199], [7.424, 8.908, 22.776], [3.099, 1.528, 13.028], [2.172, 1.907, 22.775], [10.144, 5.469, 17.526], [0.92, 5.41, 21.188], [9.498, 2.151, 13.917], [0.691, 8.968, 18.989], [2.3, 7.586, 19.009], [3.643, 1.911, 21.386], [8.894, 8.909, 21.386], [8.891, 5.41, 21.385], [5.39, 2.431, 14.862], [4.746, 3.7, 19.567], [1.921, 7.156, 14.957], [2.082, 10.371, 14.842], [8.57, 3.661, 23.202], [6.17, 1.901, 21.193], [1.218, 5.686, 18.92], [0.919, 1.9, 21.191], [5.812, 9.749, 15.815], [9.353, 8.864, 18.138], [7.422, 1.908, 22.777], [8.489, 7.3, 17.105], [2.889, 0.342, 16.804], [8.809, 3.981, 18.126], [1.175, 1.921, 19.104], [5.686, 1.85, 19.002], [4.757, 3.66, 21.679], [8.739, 0.172, 17.453], [3.32, 7.159, 23.2], [6.171, 8.907, 21.192], [9.88, 7.422, 15.713], [10.008, 0.16, 21.674], [7.423, 5.409, 22.777], [3.643, 8.909, 21.385], [0.88, 3.661, 23.144], [4.758, 7.161, 21.676], [6.13, 0.16, 23.148], [0.879, 0.16, 23.147], [9.307, 2.291, 17.131], [3.949, 8.814, 19.121], [4.99, 7.172, 19.527], [10.008, 7.16, 21.673], [4.192, 6.457, 15.284], [0.798, 8.759, 15.286], [8.58, 0.519, 13.965], [1.532, 1.852, 17.032], [10.384, 7.117, 19.58], [0.525, 3.258, 11.846], [10.445, 8.317, 11.075], [2.564, 3.672, 13.064], [3.439, 3.865, 17.434], [0.61, 5.729, 15.665], [9.668, 4.109, 13.188], [4.824, 5.312, 17.39], [7.776, 5.883, 18.458], [3.836, 3.672, 15.272], [5.276, 8.333, 14.687], [10.573, 2.179, 15.582], [6.481, 5.32, 13.768], [6.914, 0.823, 17.798], [4.399, 0.748, 15.481], [7.53, 9.063, 16.575]]}, "run_times": ["melt and quench of 2 cells with the learned potential PET-MAD, 64 runs (164 atoms): 1,986 to 5,424 s each on 4 vCPUs (AMD EPYC, Intel Xeon).", "r²SCAN relaxation, 128 runs (164 atoms): 110 to 802 s each on 16 vCPUs (AMD EPYC, Intel Xeon).", "HSE06 single point, 4 runs (164 atoms): 373 to 626 s each on 16 vCPUs (AMD EPYC, Intel Xeon)."]}